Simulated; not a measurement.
{"formula": "Bi2ZnSe4", "space_group": "C2/m", "property": "spin–orbit splittings at the band edges", "method": {"name": "r²SCAN with spin–orbit coupling", "program": "dft", "known_error": "In our tests on 11 semiconductors with no atom heavier than tellurium, r²SCAN's split-off energies were typically 5% under the measured ones (in Carrier and Wei, arXiv:cond-mat/0403409), while its gaps are usually too narrow, and its spin splittings have had only one test against measurement (Sakano et al., arXiv:1205.3005)."}, "notes": ["The bands, and so the gap, were made self-consistent with spin–orbit coupling, with no atom moved.", "The crystal has an inversion, which with time reversal keeps every level twofold, so no band's spins are split.", "Coordinates of k are in the reciprocal axes of the conventional cell.", "The remaining notes are on the crystal's structure and ground state.", "Without spin–orbit coupling, the gap in r²SCAN+rVV10 of a compound of Pb, Bi or Po can be far wider than the real one, as it is in PbTe and Bi₂Te₃.", "With spin–orbit coupling a gap in r²SCAN+rVV10 is usually too narrow, so it needn't be nearer the real one than the gap without."], "structure": {"cell": {"a": 13.294, "b": 4.125, "c": 14.887, "beta": 116.45}, "sites": [["Bi", "4i", 0.2222, 0, 0.3731], ["Bi", "4i", 0.3516, 0, 0.1385], ["Zn", "2a", 0, 0, 0], ["Zn", "2c", 0, 0, 0.5], ["Se", "4i", 0.014, 0, 0.1675], ["Se", "4i", 0.156, 0, 0.6712], ["Se", "4i", 0.335, 0, 0.9488], ["Se", "4i", 0.4005, 0, 0.5651]], "relaxed_in": "r²SCAN+rVV10", "starting_structure": "a calculated one from the Open Quantum Materials Database"}, "values": {"r²SCAN_gap_without_the_coupling_eV": 1.21, "r²SCAN_gap_with_the_coupling_eV": 0.81, "valence_top_at": "near k = (0.01, 0.31, −0.01)", "conduction_bottom_at": "near k = (0.79, 0, 0.04)", "valence_spin_splitting_meV": 0, "valence_spin_splitting_coefficient_α_eV_Å": 0, "conduction_spin_splitting_meV": 0, "conduction_spin_splitting_coefficient_α_eV_Å": 0}, "ground_state": {"method": "r²SCAN+rVV10", "program": "dft", "energy_above_hull_meV_per_atom": 61, "magnetic_order": "none"}, "notes_on_the_results": {"notes": ["Without the coupling, neither edge is a threefold level that lies clear of the other bands, so no split-off energy is given."]}, "run_times": {"this_property": ["r²SCAN single point (14 atoms, 36 k-points): 13 s on 4 vCPUs (AMD EPYC).", "r²SCAN single point (14 atoms, 135 k-points): 9 s on 16 vCPUs (AMD EPYC).", "r²SCAN single point with band energies, 2 runs (14 atoms, 36 k-points): 14 s (bands at 50 k-points) and 22 s (bands at 75 k-points) on 16 vCPUs (AMD EPYC).", "r²SCAN single point with band energies (14 atoms, 36 k-points, bands at 19 k-points): 23 s on 4 vCPUs (AMD EPYC).", "r²SCAN+SOC single point with band energies (14 atoms, 36 k-points, with a search for the band edges over many further k-points): 24 s on 16 vCPUs (AMD EPYC).", "Together these used 21 vCPU-minutes."]}}